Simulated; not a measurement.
{"formula": "Ba2V2Te2O11", "space_group": "P2_1/m", "property": "relaxed structure and ground state", "method": {"name": "SCAN", "program": "VASP 6.6.1", "in_general": "The crystal is relaxed with density functional theory in VASP, a plane-wave PAW code, using SCAN, a meta-GGA functional, with spin. DFT starts from a learned potential's guess (PET-MAD or PET-OMat) where that lies near the starting structure, and from the starting structure too where the guess goes far. A few collinear magnetic orders are tried wherever a moment survives, and the relaxation keeps the starting symmetry unless such an order lowers it. All this is at 0 K, for perfectly ordered crystals, without zero-point energy, spin–orbit coupling, a Hubbard U or long-range dispersion forces. VASP gives the energies, forces and stresses, and our own optimiser moves the atoms and the cell, with the stress corrected for the finite cutoff."}, "values": {"volume_Å3_per_atom": 16.17, "density_g_per_cm3": 4.88, "formation_energy_eV_per_atom": -2.38, "band_gap_eV": 3.53, "least_direct_gap_eV": 3.55, "magnetic_order": "none"}, "structure": {"cell": {"a": 7.497, "b": 7.657, "c": 9.597, "beta": 93.77}, "sites": [["Ba", "2e", 0.1298, 0.25, 0.3567], ["Ba", "2e", 0.867, 0.25, 0.9276], ["V", "2e", 0.3889, 0.25, 0.0762], ["V", "2e", 0.684, 0.25, 0.5138], ["Te", "4f", 0.2909, 0.0353, 0.7383], ["O", "2e", 0.1963, 0.25, 0.6468], ["O", "2e", 0.3416, 0.25, 0.89], ["O", "2e", 0.4836, 0.25, 0.4335], ["O", "2e", 0.6152, 0.25, 0.1201], ["O", "2e", 0.6746, 0.25, 0.6843], ["O", "4f", 0.0822, 0.5191, 0.8196], ["O", "4f", 0.1955, 0.5673, 0.5495], ["O", "4f", 0.2952, 0.0746, 0.1424]], "relaxed_in": "SCAN", "starting_structure": "a measured one from the Crystallography Open Database", "before_relaxation": {"space_group": "P2_1/m", "cell": {"a": 7.508, "b": 7.669, "c": 9.571, "beta": 93.57}, "sites": [["Ba", "2e", 0.128, 0.25, 0.3601], ["Ba", "2e", 0.8707, 0.25, 0.9299], ["V", "2e", 0.3898, 0.25, 0.077], ["V", "2e", 0.6846, 0.25, 0.5144], ["Te", "4f", 0.2884, 0.0362, 0.739], ["O", "2e", 0.1929, 0.25, 0.6481], ["O", "2e", 0.3382, 0.25, 0.8904], ["O", "2e", 0.4839, 0.25, 0.437], ["O", "2e", 0.6163, 0.25, 0.1204], ["O", "2e", 0.6766, 0.25, 0.6842], ["O", "4f", 0.0812, 0.5203, 0.8214], ["O", "4f", 0.1947, 0.5665, 0.5503], ["O", "4f", 0.2966, 0.0747, 0.1442]]}}, "measured": ["Measured at an unlisted temperature: a = 7.508 Å, b = 7.669 Å, c = 9.571 Å and β = 93.57° (Zhang et al., Inorganic Chemistry, 2010; COD 4317374). The relaxed volume is 0.1% smaller. In the measured cell, the relaxed fractional coordinates put every atom within 0.04 Å of its measured place."], "notes_on_the_results": {"notes": ["Relaxed Ba₂V₂Te₂O₁₁: space group P2_1/m, 34 atoms in the primitive cell, 16.17 Å³ per atom, 4.88 g/cm³", "Neighbours: Ba1 has 10 O at 2.71 to 3.07 Å. Ba2 has 8 O at 2.66 to 3.01 Å [1 more O at 3.60 Å]. V1 and V2 have 4 O at 1.64 to 1.80 Å [VO₄ tetrahedron, angles 103 to 113°]. Te has 4 O at 1.84 to 2.21 Å. O1 has 2 Te at 1.97 Å (113° apart) and 1 Ba at 2.80 Å. O2 has 1 V at 1.80 Å and 2 Te at 2.21 Å. O3, O4 and O5 have 1 V at 1.64 to 1.72 Å and 1 Ba at 2.66 to 2.73 Å. O6 has 1 Te at 1.84 Å and 3 Ba (1 at 2.85, 1 at 2.86 and 1 at 3.01 Å). O7 has 1 V at 1.79 Å, 1 Te at 2.06 Å (V–O–Te 116°) and 2 Ba at 3.00 and 3.07 Å. O8 has 1 V at 1.66 Å and 2 Ba at 2.81 and 2.83 Å. The shortest Ba–V distance is 3.42 Å.", "Formation energy: −2.380 eV per atom, from bcc Ba (space group Im-3m), bcc V (space group Im-3m, ferromagnetic in SCAN, unlike the real metal), trigonal Te (space group P3_121) and O₂ molecules.", "Magnetism: no moments survive from a start with parallel spins.", "Band gap (SCAN): 3.53 eV, indirect, from the zone-boundary point k = (0.5, 0, 0) to the zone-boundary point k = (0.5, 0, −0.5). The least direct gap is 3.55 eV, at the zone-boundary point k = (0.5, 0, −0.5). Here k is in the reciprocal axes of the conventional cell."]}, "run_times": {"this_calculation": ["The learned potential PET-OMat, first guess at the structure, which DFT may not use (34 atoms): 14 s on 4 vCPUs (Intel Xeon).", "VASP, SCAN single point, 2 runs (34 atoms): 9.7 min (12 k-points, spin-polarised, light settings) and 10 min (40 k-points) on 16 vCPUs (AMD EPYC).", "The learned potential PET-OMat, finite-difference Hessian to precondition DFT's relaxation (34 atoms): 17 s on 4 vCPUs (AMD EPYC).", "VASP, SCAN relaxation (34 atoms, 12 k-points, 7 steps): 30 min on 16 vCPUs (Intel Xeon).", "VASP, SCAN single point with band energies (34 atoms, 3×3×3 k-mesh, bands at 77 k-points): 38 min on 16 vCPUs (AMD EPYC).", "Together these used 24 vCPU-hours."]}}